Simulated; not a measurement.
{"formula": "CaTiF5", "space_group": "C2/c", "property": "lattice thermal conductivity", "of": {"temperature_K": 600}, "method": {"name": "the phonons' Boltzmann equation with three-phonon, four-phonon and isotope scattering but none by spins, and wave-like tunnelling between branches, on forces from r²SCAN+U", "program": "The DFT code, phono3py 4.13 and FourPhonon 1.3, with our own scripts for the force constants", "known_error": "In our tests near 300 K, some in PBEsol, crystals that were too anharmonic for this method or had imaginary modes came out at 0.3 to 4 times the measured value."}, "notes": ["The forces are those of the ferromagnetic state that was calculated, at 0 K. Heat that the spins carry is left out, and so is their scattering of phonons. That scattering would lower the lattice's part, above all where the spins are disordered. In our test at 300 K, MnF₂, MnO and MnTe, and NiO and Fe₂O₃ with a U, came out at 0.7 to 1.4 times their measured conductivities, but Cr₂O₃ at 3.4 times.", "An element's sites are numbered in the order in which the structure lists them.", "Wavevectors q are in the reciprocal axes of the conventional cell.", "The remaining notes are on the crystal's structure and ground state.", "In our tests on five chlorides and bromides, the gap in r²SCAN with a U was up to 1.5 eV too narrow. We have tested no fluoride, whose gap may be several eV too narrow.", "r²SCAN+U can choose the wrong magnetic order, or give one to a crystal that really has none.", "A U can give moments to a compound with one d electron that really has none, as it does the metal SrVO₃, and VO₂, whose ions really pair."], "caution": "Some of these results are doubtful; see the notes after them.", "structure": {"cell": {"a": 9.088, "b": 6.613, "c": 7.679, "beta": 114.88}, "sites": [["Ca", "4e", 0, 0.4579, 0.25], ["Ti", "4a", 0, 0, 0], ["F", "4e", 0, 0.0966, 0.25], ["F", "8f", 0.0115, 0.3013, 0.9688], ["F", "8f", 0.2295, 0.021, 0.6191]], "relaxed_in": "r²SCAN+U (U = 1.4 eV on Ti)", "starting_structure": "a measured one from the Crystallography Open Database"}, "values": {"conductivity_W_per_m_K": null}, "ground_state": {"method": "r²SCAN+U", "program": "dft", "energy_above_hull_meV_per_atom": 0, "magnetic_order": "ferromagnetic", "kind_of_order_is_decided_in_this_method": false}, "notes_on_the_results": {"notes": ["The conductivity isn't settled, since at 600 K the calculated widths of its phonons are on average 19.7% of their frequencies, counting none as over 100%, and we trust this perturbation theory only up to 8%. Without four-phonon scattering, whose calculated rates are unsure once they are so high, the mean width would be 8.0%. The fitted force constants give no imaginary phonon.", "The solution itself came to 1.38 W/(m K), as a mean over directions. That and the figures below may be far off, and count as no values. In our tests, crystals that were too anharmonic mostly came out at 0.4 to 0.9 times their measured conductivities, but CuI at 4 times. The force constants were fitted to the forces in 100 randomly displaced supercells, with Born charges found by perturbation theory with PBEsol+U, on the crystal as relaxed in that, with a U of 4 eV on Ti.", "By direction, the solution came to 1.65 W/(m K) along a, 1.10 along b and 1.31 along c, and its principal values are 1.10, 1.31 and 1.72. The lowest lies along b.", "The heat capacity is 2.65 MJ/(m³ K). In displacements as large as classical thermal motion's, the cubic forces are 29% of the harmonic ones. The strongest bonds set that figure, which says little of a loosely held atom. Over all the modes, most of which carry little heat, the phonons' widths are on average 19.7% of their frequencies, and would be 8.0% without four-phonon scattering. Four-phonon collisions make 46% of the scattering of those that carry the heat.", "Half of the heat is carried by phonons below 142 cm⁻¹, and nine tenths below 454, in a spectrum that reaches 696. Half is carried by free paths of over 0.56 nm, in modes that hold 7.4% of the heat capacity. Half is carried by phonons that are faster than 2.9 km/s, and half by those that live longer than 0.21 ps. These medians follow whichever modes still carry the heat, so more scattering can raise them.", "By frequency, in steps of 100 cm⁻¹ from zero, the shares of the heat are 41, 16, 17, 11, 6 and 4%, with 3% above 600. By branch, counted from the lowest at each wavevector, the first 6 carry 14, 10, 7, 3, 3 and 4%, and the other 36 together 58%.", "These are the 8 modes with the largest shares of the heat on this mesh of 630 wavevectors, each with its number of equivalent wavevectors, its frequency, speed and lifetime, and their joint share: branch 1 at q = (0, 1/9, 1/7), ×4, 30 cm⁻¹, 7.1 km/s, 2.1 ps, 3.5%; branch 2 at q = (0, 0, 1/7), ×2, 27 cm⁻¹, 7.7 km/s, 2.6 ps, 3.0%; branch 1 at q = (0, 0, 1/7), ×2, 22 cm⁻¹, 3.4 km/s, 6.2 ps, 1.4%; branch 1 at q = (1/5, 0, −2/7), ×2, 33 cm⁻¹, 5.9 km/s, 2.4 ps, 1.2%; branch 1 at q = (1/5, 1/9, −2/7), ×4, 34 cm⁻¹, 5.5 km/s, 1.3 ps, 1.1%; branch 1 at q = (0, 2/9, 1/7), ×4, 35 cm⁻¹, 5.8 km/s, 1.0 ps, 0.9%; branch 1 at q = (1/5, 1/9, −1/7), ×4, 33 cm⁻¹, 3.6 km/s, 1.9 ps, 0.9%; branch 1 at q = (1/5, 0, −1/7), ×2, 24 cm⁻¹, 3.3 km/s, 3.2 ps, 0.8%. The modes nearest Γ also stand for the longer waves that the mesh misses, so their shares, and those of the lowest frequencies, depend on the mesh. The four-phonon rates are sampled at random, so the lifetime and share of a mode that is scattered mostly that way can be far off.", "It would be 70% higher without four-phonon scattering, the same with one isotope of each element, and the same by relaxation times, which treat every collision as resisting the flow. Tunnelling between modes gives 57% of it, or 0.79 W/(m K), which is left out of the shares of the heat above. Our own correction for the longest sound waves, which phono3py's mesh samples poorly, gives 2% of the conductivity. In grains of 100 nm, whose walls scatter every phonon, it is 1.36 W/(m K), or 99% as much. Of the heat in those grains, tunnelling aside, half is carried below 152 cm⁻¹ and nine tenths below 459, and the lowest three branches carry 31%. With the bulk crystal's tunnelling, the conductivity within such a grain is 1.62 W/(m K) along a, 1.10 along b and 1.29 along c. Tunnelling isn't calculated again for the mean values without four-phonon scattering, with one isotope of each element and in grains, but is held at 0.79 W/(m K).", "By the fitted force constants, the lowest optical mode at Γ is 43 cm⁻¹, with 100% of its kinetic energy on F (53% on F3 and 45% on F2); and the lowest mode of the waves that double the cell, at q = (1/2, 1/2, 0), is 22 cm⁻¹, with 100% of its kinetic energy on F (56% on F3 and 29% on F1). Under 40 cm⁻¹ the fit can be off by tens of cm⁻¹, and can hide a weak instability.", "At 600 K its phonons are strongly damped. Heat then also shifts their frequencies, which is left out, and can change the value by a third or more.", "A separate calculation of its harmonic spectrum, by frozen waves, found no imaginary mode at its own wavevectors.", "The remaining notes are on the crystal's structure and ground state.", "The magnetic order is undecided, since the lowest states are too close to rank with confidence."]}, "run_times": {"this_property": ["Drawing of randomly displaced supercells: 2 s on 4 vCPUs (AMD EPYC).", "r²SCAN+U single point, 102 runs (spin-polarised): from 15 s (42 atoms, 2×2×2 k-mesh) to 1.8 min (70 atoms, 9 k-points) on 16 vCPUs (AMD EPYC), summing to 57 min.", "r²SCAN+U single point, 2 runs (42 atoms, 4 k-points, spin-polarised): 23 to 30 s each on 4 vCPUs (AMD EPYC).", "PBEsol+U single point, 4 runs (14 atoms, spin-polarised): from 9 s (30 k-points, light settings) to 12 s (48 k-points) on 4 vCPUs (AMD EPYC), summing to 40 s.", "PBEsol+U single point (14 atoms, 192 k-points, spin-polarised): 13 s on 16 vCPUs (AMD EPYC).", "PBEsol+U search for the lowest filling of the orbitals, 2 runs (14 atoms, 15 k-points, spin-polarised, light settings): 7 to 36 s each on 4 vCPUs (AMD EPYC).", "PBEsol+U relaxation (14 atoms, 48 k-points, spin-polarised, 5 steps): 10 s on 16 vCPUs (AMD EPYC).", "PBEsol+U single point with band energies, 2 runs (14 atoms, 192 k-points, spin-polarised): 12 s (bands at 5 k-points) and 16 s (bands at 107 k-points) on 16 vCPUs (AMD EPYC).", "PBEsol+U DFPT permittivity and Born charges with their ground state (14 atoms, 48 k-points, spin-polarised): 69 s on 16 vCPUs (AMD EPYC).", "phono3py and FourPhonon, phonon Boltzmann transport with three-phonon scattering and randomly sampled four-phonon processes, after a fit of force constants to given forces (14 atoms, 630 three-phonon q-points): 6.1 min on 16 vCPUs (AMD EPYC).", "Together these used 18 vCPU-hours."]}}